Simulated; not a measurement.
{"formula": "TiF3", "space_group": "R-3c", "property": "relaxed structure and ground state", "method": {"name": "vdW-DF2", "program": "VASP 6.6.1", "in_general": "The crystal is relaxed with density functional theory in VASP, a plane-wave PAW code, using vdW-DF2, a nonlocal van der Waals functional, with spin. DFT starts from a learned potential's guess (PET-MAD or PET-OMat) where that lies near the starting structure, and from the starting structure too where the guess goes far. A few collinear magnetic orders are tried wherever a moment survives, and the relaxation keeps the starting symmetry unless such an order lowers it. All this is at 0 K, for perfectly ordered crystals, without zero-point energy, spin–orbit coupling or a Hubbard U. VASP gives the energies, forces and stresses, and our own optimiser moves the atoms and the cell, with the stress corrected for the finite cutoff.", "caveats": ["The ground state's runs didn't search the filling of the open d or f shell, so a state of lower energy, perhaps with a gap, may have been missed."]}, "values": {"volume_Å3_per_atom": 15.84, "density_g_per_cm3": 2.75, "formation_energy_eV_per_atom": -3.637, "band_gap_eV": 0.0, "magnetic_order": "ferromagnetic", "net_spin_moment_μB_per_formula_unit": 1.0, "largest_atomic_spin_moment_μB": 0.73}, "structure": {"cell": {"a": 5.637, "c": 13.812}, "sites": [["Ti", "6b", 0, 0, 0], ["F", "18e", 0.4969, 0, 0.25]], "relaxed_in": "vdW-DF2", "starting_structure": "a measured one from the Crystallography Open Database", "before_relaxation": {"space_group": "R-3c", "cell": {"a": 5.434, "c": 13.642}, "sites": [["Ti", "6b", 0, 0, 0], ["F", "18e", 0.4397, 0, 0.25]]}}, "measured": ["Measured at an unlisted temperature: a = 5.434 Å and c = 13.642 Å (Hoppe and Becker, Zeitschrift für anorganische und allgemeine Chemie 568, 126, 1989; COD 1540115). The relaxed volume is 8.9% larger. In the measured cell, the relaxed fractional coordinates put the farthest atom 0.31 Å from its measured place."], "notes_on_the_results": {"notes": ["Relaxed TiF₃: space group R-3c, which is within 0.1 Å of space group Pm-3m, 8 atoms in the primitive cell, 15.84 Å³ per atom, 2.75 g/cm³", "Neighbours: Ti has 6 F at 1.99 Å [TiF₆ octahedron]. F has 2 Ti at 1.99 Å (179° apart). The shortest Ti–Ti distance is 3.99 Å.", "DFT ends in this structure both from the starting structure and from a learned potential's guess.", "Formation energy: −3.637 eV per atom, from hcp Ti (space group P6_3/mmc) and F₂ molecules.", "Magnetism: ferromagnetic, with a net moment of 1.00 μB per formula unit (μ₀M = 0.184 T). The pairs that F bridges at over 140° are Ti–F–Ti at 3.99 Å (179°). The moments within atomic spheres, whose radii are about 0.4 of each atom's shortest bond and so grow with it, are Ti 0.73 μB.", "This is the lowest state found from 12 collinear starts. On the structure to which parallel spins first relaxed, rougher runs with fewer k-points give the states these energies in meV per Ti, by the share of Ti–Ti pairs that are opposed: parallel, 0; 1/6 at 3.98 Å, +23; 1/3 at 3.98 Å, +32; half at 3.98 Å, +38; all at 3.98 Å (0.2 μB on Ti), +93. With each relaxed and with the full k-points, the best other state of short period lies 24 meV per Ti higher. An order that turns over less often, as with two layers up and two down, or unevenly, as with one spin in four, lies closer to parallel spins, at +19.1 meV per Ti with the full k-points, but isn't counted as the best other state. The list leaves out further states, from +62 up.", "The Ti ions lie on a symmetry axis with their d level partly filled. Uniform strains that split it led to no clearly lower state, but no run started from a Jahn–Teller distortion that alternates from ion to ion. So vdW-DF2 could have missed a gap that needs such a distortion, or an order of the orbitals or charges.", "Band gap (vdW-DF2): none, so it is a metal. The density of states at the Fermi level, averaged over about 0.1 eV, is 0.62 per eV per atom. Its spin polarisation is 100%, in favour of the majority spin. It is a half-metal: the minority spin has a gap of 5.60 eV, with the Fermi level 5.16 eV above the gap's lower edge."]}, "run_times": {"this_calculation": ["VASP, vdW-DF2 single point, 11 runs (8 atoms, light settings): from 25 s (50 k-points, spin-polarised) to 6.8 min (4×4×4 k-mesh, spin-polarised) on 16 vCPUs (AMD EPYC), summing to 15 min.", "VASP, vdW-DF2 single point, 5 runs (spin-polarised, light settings): from 64 s (16 atoms, 64 k-points) to 4.8 min (32 atoms, 32 k-points) on 32 vCPUs (AMD EPYC), summing to 14 min.", "The learned potential PET-OMat, finite-difference Hessian to precondition DFT's relaxation, 10 runs: from 8 s (8 atoms) to 15 s (32 atoms) on 4 vCPUs (AMD EPYC), summing to 1.9 min.", "VASP, vdW-DF2 relaxation, 7 runs (8 atoms): from 3.0 min (196 k-points, 6 steps) to 30 min (7×7×7 k-mesh, spin-polarised, 10 steps) on 16 vCPUs (AMD EPYC), summing to 87 min.", "VASP, vdW-DF2 relaxation, 4 runs (spin-polarised): from 24 min (16 atoms, 200 k-points, 4 steps) to 49 min (32 atoms, 50 k-points, 4 steps) on 32 vCPUs (AMD EPYC), summing to 2.5 h.", "VASP, vdW-DF2 single point with band energies (8 atoms, 8×8×8 k-mesh, bands at 114 k-points, spin-polarised): 3.4 min on 16 vCPUs (AMD EPYC).", "Together these used 115 vCPU-hours."]}}